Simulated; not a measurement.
{"formula": "TaFePt6", "space_group": "P4/mmm", "property": "electric field gradients and quadrupole couplings", "method": {"name": "r²SCAN", "program": "our DFT code", "known_error": "In our tests on 74 crystals, none a known magnet or with a U, 83 quadrupole couplings lay typically 10% from the measured ones, but small ones can be far off, and in four salts with nearly degenerate d orbitals Fe's Mössbauer splittings were mostly 1.6 to 3 times too large."}, "notes": ["The gradients are for atoms at rest. Vzz is the tensor's principal value of largest size. A coupling is the size of eQVzz/h, for the isotope's tabulated quadrupole moment Q (Stone, IAEA, INDC(NDS)-0833, 2021). A site's number counts its element's sites in the structure's order. The gradients are calculated with harder PAW data than usual, which can change the gradients at elements other than Pt by about a tenth.", "Spin–orbit coupling is left out, which can move the gradients at and beside Ta and Pt. In our tests it moved some heavy elements' by next to nothing, and Bi's in Bi₂Se₃ by over half.", "The gradients are those of the magnetic state, whose order, uneven filling of the orbitals or slight distortion can give a site a gradient or an asymmetry that the structure's symmetry forbids. Where it makes a site's atoms differ, the largest is given. An NQR line leaves out the hyperfine field of that order, which would split it.", "The remaining notes are on the crystal's structure and ground state.", "A non-collinear magnetic order, of which none was calculated, may be lower.", "r²SCAN can give a metal moments that are too large, or that the real one lacks, and can choose the wrong order."], "caution": "Some of these results are doubtful; see the notes after them.", "structure": {"cell": {"a": 5.564, "c": 3.916}, "sites": [["Ta", "1a", 0, 0, 0], ["Fe", "1c", 0.5, 0.5, 0], ["Pt", "2f", 0, 0.5, 0], ["Pt", "4k", 0.2491, 0.2491, 0.5]], "relaxed_in": "r²SCAN", "starting_structure": "a calculated one from the Alexandria database"}, "values": {"sites": {"Ta": {"Vzz_1e21_V_per_m2": -2.37, "asymmetry": 0.0, "isotope": "181Ta", "quadrupole_coupling_size_MHz": 181, "highest_NQR_line_MHz": 38.9}, "Fe": {"Vzz_1e21_V_per_m2": -2.37, "asymmetry": 0.0}}}, "ground_state": {"method": "r²SCAN", "program": "our DFT code", "energy_above_hull_meV_per_atom": 0, "magnetic_order": "antiferromagnetic"}, "notes_on_the_results": {"notes": ["By Löwdin's projections, Pt1's d orbitals hold 8.99 electrons, and dxy + dx²−y² − (dxz + dyz)/2 − dz² is −0.01, with z along the axis of Vzz; Pt2's d orbitals hold 8.98 electrons, and dxy + dx²−y² − (dxz + dyz)/2 − dz² is −0.01, with z along the axis of Vzz. These counts move charge from anions to cations, so they compare only between sites with like neighbours, and to about 0.03 electron. A positive imbalance makes Vzz more positive, but uneven p orbitals, which aren't counted, often outweigh it.", "The gradient at Pt1 and Pt2 is what is left of large parts that cancel. In our repeats of gradients over 0.3 × 10²¹ V/m² that passed our other checks, our DFT code's and VASP's sizes differed by over a quarter at 3 of 36 sites of Pd and 12 of 55 of Pt.", "At Ta and Fe, a coarser mesh of k-points may change the gradient by up to a quarter, or by 0.04 × 10²¹ V/m² where it is small."]}, "run_times": {"this_property": ["Our DFT code, r²SCAN single point with electric field gradients, 2 runs (16 atoms, spin-polarised, 800 eV cutoff): 58 s (8×8×8 k-mesh) and 73 s (768 k-points) on 16 vCPUs (AMD EPYC).", "Our DFT code, r²SCAN single point (16 atoms, 8×8×8 k-mesh, spin-polarised): 38 s on 16 vCPUs (AMD EPYC).", "Together these used 45 vCPU-minutes."]}}